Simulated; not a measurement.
{"formula": "Y9Mg5Ni4", "space_group": "P4/mmm", "property": "relaxed structure and formation energy", "method": {"name": "r²SCAN", "program": "dft", "known_error": "On alloys and other crystals with few anions or none in our tests, it missed measured formation enthalpies by 0.05 eV per atom and volumes by 1.5% on average. Its competing phases and elements may have used any of our builds. Put on one zero, their energies agreed within 0.13 meV per atom in nine of ten, but about one magnetic run in fifty ended in another state."}, "notes": ["A learned potential took the relaxation's first steps, and DFT finished it. No distortion of lower symmetry was looked for, except any that an order of spins or orbitals brings, so the crystal may be unstable against one.", "The hull is built from a list of measured and predicted phases of these elements, in the same method. Most of those were relaxed by a learned potential and then loosely by DFT, which in a few left the potential's cell as it was.", "In our tests the cohesive energies of 22 transition metals missed by 0.4 eV per atom on average, and a compound carries its elements' errors in proportion.", "The states at the Fermi level are averaged over about 0.1 eV.", "A label such as Y1 counts that element's sites, in the structure's order.", "The formation energy is relative to hcp Y (ferromagnetic in r²SCAN, unlike the real metal; the moments lower that metal by about 40 meV per Y atom), hcp Mg and ferromagnetic fcc Ni.", "Our list of phases has no other structure of this formula, so none was compared."], "structure": {"cell": {"a": 10.934, "c": 3.652}, "sites": [["Y", "1a", 0, 0, 0], ["Y", "4k", 0.3221, 0.3221, 0.5], ["Y", "4m", 0.2756, 0, 0.5], ["Mg", "1c", 0.5, 0.5, 0], ["Mg", "4n", 0.1428, 0.5, 0], ["Ni", "4j", 0.1895, 0.1895, 0]], "relaxed_in": "r²SCAN", "before_relaxation": {"source": "a guess, made by putting other elements into another crystal's structure, and relaxing or resizing it with learned potentials", "space_group": "P4/mmm", "cell": {"a": 10.911, "c": 3.63}, "sites": [["Y", "1a", 0, 0, 0], ["Y", "4k", 0.3211, 0.3211, 0.5], ["Y", "4m", 0.2791, 0, 0.5], ["Mg", "1c", 0.5, 0.5, 0], ["Mg", "4n", 0.1443, 0.5, 0], ["Ni", "4j", 0.187, 0.187, 0]]}}, "values": {"formation_energy_eV_per_atom": -0.232, "energy_above_hull_meV_per_atom": 1, "cohesive_energy_eV_per_atom": 3.8, "band_gap_eV": 0.0, "states_at_fermi_level_per_eV_per_atom": 0.75, "unenhanced_sommerfeld_coefficient_mJ_per_K2_per_mol_of_atoms": 1.78, "density_g_per_cm3": 4.4, "volume_Å3_per_atom": 24.25, "magnetic_order": "none", "dimensions_of_bonding": 3, "is_polar": false, "nearest_neighbours_Å": {"Y–Ni": 2.75, "Mg–Mg": 3.12, "Y–Mg": 3.3}, "neighbours": {"Y1": "4 Ni at 2.93 Å and 10 Y (8 at 3.52 and 2 at 3.65 Å)", "Y2": "2 Ni at 2.75 Å (83° apart), 6 Mg (2 at 3.30 and 4 at 3.31 Å) and 4 Y (2 at 3.56 and 2 at 3.65 Å)", "Y3": "4 Ni at 2.92 Å, 4 Mg at 3.43 Å and 6 Y (2 at 3.52, 2 at 3.56 and 2 at 3.65 Å)", "Mg1": "8 Y at 3.30 Å and 2 Mg at 3.65 Å", "Mg2": "3 Mg (1 at 3.12 and 2 at 3.65 Å), 8 Y (4 at 3.31 and 4 at 3.43 Å) and 2 Ni at 3.43 Å", "Ni": "7 Y (2 at 2.75, 4 at 2.92 and 1 at 2.93 Å) and 2 Mg at 3.43 Å"}, "shortest_distances_of_other_pairs_Å": {"Ni–Ni": 3.65}, "lowest_mixture_of_other_formulas": [{"formula": "Y4Mg3Ni2", "space_group": "P2/m", "share_of_atoms": 0.714, "formation_energy_eV_per_atom": -0.241, "structure_is_from": "OQMD"}, {"formula": "Y4MgNi", "space_group": "F-43m", "share_of_atoms": 0.238, "formation_energy_eV_per_atom": -0.179, "structure_is_from": "the Materials Project"}, {"formula": "YNi", "space_group": "Pnma", "share_of_atoms": 0.048, "formation_energy_eV_per_atom": -0.374, "structure_is_from": "the Materials Project"}], "energy_above_that_mixture_meV_per_atom": 1}, "notes_on_the_results": {"notes": ["The relaxed crystal is itself among the listed phases, one built by analogy with a form of Tb₉Mg₅Ni₄.", "No lower state came from starting with parallel or opposed spins."]}, "run_times": {"relaxation_and_ground_state": ["The learned potential PET-OMat, first guess at the structure, which DFT may not use (18 atoms): 8 s on 4 vCPUs (AMD EPYC).", "r²SCAN single point, 9 runs (18 atoms): from 18 s (80 k-points, light settings) to 38 s (80 k-points, spin-polarised, light settings) on 4 vCPUs (AMD EPYC), summing to 4.9 min.", "r²SCAN single point, 2 runs (18 atoms): 13 s (224 k-points) and 27 s (80 k-points, spin-polarised, light settings) on 16 vCPUs (AMD EPYC).", "r²SCAN relaxation (18 atoms, 90 k-points, 5 steps): 15 s on 16 vCPUs (AMD EPYC).", "r²SCAN single point with band energies (18 atoms, 108 k-points, bands at 84 k-points): 18 s on 16 vCPUs (AMD EPYC).", "Together these used 40 vCPU-minutes."]}}